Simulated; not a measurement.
{"formula": "Y2GeBr2", "space_group": "R-3m", "property": "relaxed structure and formation energy", "method": {"name": "r²SCAN+rVV10", "program": "dft", "known_error": "On layered crystals in our tests, it missed measured formation enthalpies by 0.08 eV per atom and volumes by 1.9% on average. Its competing phases and elements may have used any of our builds. Put on one zero, their energies agreed within 0.13 meV per atom in nine of ten, but about one magnetic run in fifty ended in another state."}, "notes": ["The hull is built from a list of measured and predicted phases of these elements, in the same method. Most of those were relaxed by a learned potential and then loosely by DFT, which in a few left the potential's cell as it was.", "In our tests the cohesive energies of 22 transition metals missed by 0.4 eV per atom on average, and a compound carries its elements' errors in proportion."], "caution": "Some of these results are doubtful; see the notes after them.", "values": {"formation_energy_eV_per_atom": -1.698, "energy_above_hull_meV_per_atom": 0, "cohesive_energy_eV_per_atom": 4.84, "band_gap_eV": 0.36, "gap_is_direct": false, "least_direct_gap_eV": 0.78, "density_g_per_cm3": 4.75, "volume_Å3_per_atom": 28.67, "magnetic_order": "none", "dimensions_of_bonding": 2, "is_polar": false, "nearest_neighbours_Å": {"Y–Ge": 2.86, "Y–Br": 2.95}, "neighbours": {"Y": "3 Ge at 2.86 Å and 3 Br at 2.95 Å", "Ge": "6 Y at 2.86 Å [octahedron]", "Br": "3 Y at 2.95 Å"}, "shortest_distances_of_other_pairs_Å": {"Y–Y": 3.97}, "lowest_mixture_of_other_formulas": [{"formula": "YBr3", "space_group": "C2/m", "share_of_atoms": 0.533, "formation_energy_eV_per_atom": -2.13, "structure_is_from": "the Materials Project"}, {"formula": "Y4Ge3", "space_group": "I-43d", "share_of_atoms": 0.467, "formation_energy_eV_per_atom": -1.031, "structure_is_by_analogy": true}], "energy_above_that_mixture_meV_per_atom": -80}, "structure": {"cell": {"a": 4.116, "c": 29.314}, "sites": [["Y", "6c", 0, 0, 0.3876], ["Ge", "3a", 0, 0, 0], ["Br", "6c", 0, 0, 0.2194]], "relaxed_in": "r²SCAN+rVV10", "before_relaxation": {"source": "a calculated one, made by putting other elements into a structure from the Materials Project or the Crystallography Open Database and relaxing it with the learned potential PET-OMat", "space_group": "R-3m", "cell": {"a": 4.136, "c": 32.489}, "sites": [["Y", "6c", 0, 0, 0.3826], ["Ge", "3a", 0, 0, 0], ["Br", "6c", 0, 0, 0.2299]]}}, "notes_on_the_results": {"notes": ["DFT reaches this structure both by itself and after a learned potential has taken the relaxation's first steps. No distortion of lower symmetry was looked for, except any that an order of spins or orbitals brings, so the crystal may be unstable against one.", "With a gap as narrow as this crystal's, r²SCAN+rVV10 can put the wrong valley lowest, as it does in Ge.", "Through its 3 Br, Y shares corners with 6 Y (Y–Br–Y 88°). That count leaves out Ge.", "The strongest bonds, judged by their lengths, form layers, and the shortest contact between those is Br–Br at 3.90 Å.", "The formation energy is relative to hcp Y (ferromagnetic in r²SCAN+rVV10, unlike the real metal; the moments lower that metal by about 40 meV per Y atom), diamond Ge and solid Br₂.", "Another structure of this formula, one built by analogy with a form of Gd₂GeBr₂, in space group P-3m1, lies 1 meV per atom above the crystal, which counts as a tie, and has nearly the same volume.", "No moments survive from a start with parallel spins.", "The band gap is indirect, from Γ to the zone-boundary point k = (0, 0.5, 1). The least direct gap lies at the zone-boundary point k = (0.5, 0, 0.5). Here k is in the reciprocal axes of the conventional cell.", "In r²SCAN+rVV10, a gap as narrow as this crystal's is often half the real one, or less."]}, "run_times": {"relaxation_and_ground_state": ["r²SCAN+rVV10 single point, 6 runs (5 atoms): from 4 s (100 k-points, light settings) to 9 s (100 k-points, spin-polarised) on 4 vCPUs (AMD EPYC), summing to 40 s.", "r²SCAN+rVV10 relaxation, 3 runs (5 atoms): from 10 s (100 k-points, 5 steps) to 14 s (121 k-points, 7 steps) on 4 vCPUs (AMD EPYC), summing to 34 s.", "r²SCAN+rVV10 relaxation (5 atoms, 338 k-points, 4 steps): 7 s on 16 vCPUs (AMD EPYC).", "r²SCAN+rVV10 single point with band energies, 2 runs (5 atoms, 200 k-points): 4 s (bands at 20 k-points) and 8 s (bands at 105 k-points) on 4 vCPUs (AMD EPYC).", "Together these used 7.6 vCPU-minutes."]}}